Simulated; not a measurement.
{"formula": "K2InGaF6", "space_group": "R-3", "property": "refractive index and optical absorption", "method": {"name": "r²SCAN by independent particles, moved to HSE06's gap, without excitons, local fields, phonons or spin–orbit coupling", "program": "dft", "known_error": "In our tests on 54 crystals with direct gaps over 1.2 eV, it missed the refractive index measured below the gap by 3% on average, while Abbe numbers were about a quarter too high, and absorption near the edge was often only half the measured."}, "notes": ["The onsets rest on HSE06's gap, which is too narrow in such halides, and leave out excitons, which lower a real edge and so take back part of that error. In our tests on five, that gap lay from 1.5 eV under the measured edge of absorption to 0.3 above it.", "Coordinates of k are in the reciprocal axes of the conventional cell.", "The remaining notes are on the crystal's structure and ground state.", "The gap of a halide in r²SCAN is typically 25 to 35% too narrow, by our tests."], "values": {"refractive_index_at_long_wavelengths": 1.6, "electronic_permittivity": 2.57, "refractive_index_at_589_nm": 1.64, "refractive_index_at_589_nm_by_polarisation": {"across c": 1.63, "along c": 1.66}, "birefringence_at_long_wavelengths": 0.016, "birefringence_at_589_nm": 0.026, "abbe_number": 23, "onset_of_direct_absorption_at_1_per_μm_eV": 4.78, "onset_above_band_gap_eV": 0.25, "onset_of_direct_absorption_at_10_per_μm_eV": 4.89, "direct_absorption_at_589_nm_per_μm": 0, "efficiency_of_an_ideal_solar_cell_0.5_μm_thick_by_direct_absorption_percent": 0.0}, "structure": {"cell": {"a": 6.357, "c": 14.447}, "sites": [["K", "6c", 0, 0, 0.2606], ["In", "3a", 0, 0, 0], ["Ga", "3b", 0, 0, 0.5], ["F", "18f", 0.0415, 0.2622, 0.5764]], "relaxed_in": "r²SCAN", "starting_structure": "a calculated one from the Alexandria database"}, "ground_state": {"method": "r²SCAN", "program": "dft", "energy_above_hull_meV_per_atom": 66, "magnetic_order": "none"}, "notes_on_the_results": {"notes": ["Every transition is moved up by 0.70 eV, which makes the least direct gap 4.78 eV, as in HSE06. The band gap in HSE06 is 4.53 eV, and without phonons nothing is absorbed between the two.", "The transition across r²SCAN's least direct gap, at the zone-boundary point k = (0, 0, 1.5), is allowed: its Kane energy 2|p|²/m is 2.09 eV, as a mean over polarisations (0.00 across c and 6.3 along c).", "Some polarisation reaches 1 per μm at 4.78 eV, and at 4.98 eV all of them do, a spread of 0.20 eV. By axis, it is first reached at 4.98 eV across c and 4.78 eV along c.", "Up to 12 eV, the mean ε₂, smoothed by 0.1 eV, has 5 peaks, of which the lowest in energy and the most prominent are 4.3 at 5.2 eV, 2.9 at 6.3 eV, 1.6 at 8.4 eV and 1.6 at 9.2 eV."]}, "run_times": {"this_property": ["HSE06 single point with band energies, 2 runs (10 atoms, 3×3×3 k-mesh): 11 s (bands at 1 k-point) and 12 s (bands at 3 k-points) on 16 vCPUs (Intel Xeon).", "r²SCAN single point with independent-particle optics (10 atoms, 98 k-points, 78 bands, k·p interpolation between the k-points): 42 s on 4 vCPUs (Intel Xeon).", "r²SCAN single point with independent-particle optics (10 atoms, 98 k-points, 1 k-point for the optics, 20 empty bands): 16 s on 4 vCPUs (Intel Xeon).", "Together these used 10 vCPU-minutes."]}}